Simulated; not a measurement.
{"formula": "Pb2OClF", "space_group": "Cmme", "property": "spin–orbit splittings at the band edges", "method": {"name": "r²SCAN with spin–orbit coupling", "program": "dft", "known_error": "In our tests on 11 semiconductors with no atom heavier than tellurium, r²SCAN's split-off energies were typically 5% under the measured ones (in Carrier and Wei, arXiv:cond-mat/0403409), while its gaps are usually too narrow, and its spin splittings have had only one test against measurement (Sakano et al., arXiv:1205.3005)."}, "notes": ["The bands, and so the gap, were made self-consistent with spin–orbit coupling, with no atom moved.", "The crystal has an inversion, which with time reversal keeps every level twofold, so no band's spins are split.", "Coordinates of k are in the reciprocal axes of the conventional cell.", "The remaining notes are on the crystal's structure and ground state.", "The gap in r²SCAN is typically 20 to 30% too narrow, by our tests.", "With spin–orbit coupling a gap in r²SCAN is usually too narrow, so it needn't be nearer the real one than the gap without."], "values": {"r²SCAN_gap_without_the_coupling_eV": 3.01, "r²SCAN_gap_with_the_coupling_eV": 2.84, "valence_top_at": "near k = (0.54, 0.01, 0.49)", "conduction_bottom_at": "Γ", "valence_spin_splitting_meV": 0, "valence_spin_splitting_coefficient_α_eV_Å": 0, "conduction_spin_splitting_meV": 0, "conduction_spin_splitting_coefficient_α_eV_Å": 0}, "structure": {"cell": {"a": 5.757, "b": 12.635, "c": 5.784}, "sites": [["Pb", "8m", 0, 0.1025, 0.2204], ["O", "4a", 0.25, 0, 0], ["Cl", "4g", 0, 0.25, 0.7845], ["F", "4b", 0.25, 0, 0.5]], "relaxed_in": "r²SCAN", "starting_structure": "a measured one from the Crystallography Open Database"}, "ground_state": {"method": "r²SCAN", "program": "dft", "energy_above_hull_meV_per_atom": 0, "magnetic_order": "none"}, "notes_on_the_results": {"notes": ["Without the coupling, neither edge is a threefold level that lies clear of the other bands, so no split-off energy is given."]}, "run_times": {"this_property": ["r²SCAN+SOC single point with band energies (10 atoms, 48 k-points, with a search for the band edges over many further k-points): 11 s on 16 vCPUs (AMD EPYC)."]}}